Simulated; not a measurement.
{"formula": "Ti4Nb2In2C", "space_group": "I4/mmm", "property": "orbital make-up of the electronic states", "method": {"name": "r²SCAN, with Löwdin's projections of the states", "program": "our DFT code", "known_error": "In our tests on 61 crystals, our DFT code and VASP agreed within 0.05 eV on a centre and 1 point on a share nine times in ten, but another choice of orbitals often changes a share by 10 to 60% of itself, and typically moves a centre by 0.1 eV, or by 0.3 for an early metal's d and 0.7 for a metal's p."}, "notes": ["Our DFT code projects the states on free atoms' orbitals, made orthogonal by Löwdin's method, and our own script averages over energy, so counts and shares are approximate.", "A shell's centre is the mean energy of the middle 80% of its filled states, over all its element's atoms, and its marks are the means around their 10% and 90% points. Its count includes its share of the bonds, so a formally empty shell has one too.", "Energies are from the Fermi level, and states are counted down to −17 eV. A shell may have gaps between its marks, so its centre is a mean and needn't be a level. Weight in a distant band can pull a mark far out, and the centre too.", "Densities of states are of both spins, and are converged to about 5%, except beside narrow peaks and in dips. Those at the Fermi level are averaged over about 0.1 eV, so beside a steep edge they take in its tail.", "The rest of the states lies in shells that aren't named, such as most elements' outer s, or in no orbital, as between the atoms. Most metals' empty p shells aren't projected on, so their neighbours' counts and shares take in part of that weight.", "These states are calculated without spin–orbit coupling, which would split In 5p."], "structure": {"cell": {"a": 6.219, "c": 7.737}, "sites": [["Ti", "8h", 0.2456, 0.2456, 0], ["Nb", "4e", 0, 0, 0.2783], ["In", "4d", 0, 0.5, 0.25], ["C", "2a", 0, 0, 0]], "relaxed_in": "r²SCAN", "starting_structure": "a calculated one from the Alexandria database"}, "values": {"filled_shells": {"Ti 3d": {"electrons_per_atom": 2.8, "centre_eV": -1.46, "lower_mark_eV": -4.4, "upper_mark_eV": -0.2}, "Nb 4d": {"electrons_per_atom": 4.4, "centre_eV": -1.77, "lower_mark_eV": -4.8, "upper_mark_eV": -0.3}, "In 5s": {"electrons_per_atom": 1.1, "centre_eV": -6.33, "lower_mark_eV": -7.4, "upper_mark_eV": -3.8}, "In 5p": {"electrons_per_atom": 2.6, "centre_eV": -2.37, "lower_mark_eV": -4.8, "upper_mark_eV": -0.9}, "C 2p": {"electrons_per_atom": 3.3, "centre_eV": -3.75, "lower_mark_eV": -4.7, "upper_mark_eV": -1.5}}, "states_at_the_fermi_level_per_eV_per_atom": 0.66, "mean_states_per_eV_per_atom_in_ranges_from_the_fermi_level": {"−1.5 to 0 eV": 0.98, "−0.3 to 0 eV": 1.01, "0 to 0.3 eV": 0.59, "0 to 1.5 eV": 0.77}, "shares_at_the_fermi_level_percent": {"Ti 3d": 64, "Nb 4d": 24, "In 5p": 3, "C 2p": 2, "In 5s": 1, "the rest": 6}, "states_at_the_fermi_level_per_eV_per_atom_of_its_element": {"Ti 3d": 0.94, "Nb 4d": 0.71, "In 5s": 0.017, "In 5p": 0.1, "C 2p": 0.12}}, "ground_state": {"method": "r²SCAN", "program": "our DFT code", "energy_above_hull_meV_per_atom": 75, "magnetic_order": "none"}, "notes_on_the_results": {"notes": ["Within 1.5 eV of the Fermi level the density of states, per eV and atom and averaged over about 0.1 eV, is highest (1.27) at −0.30 eV. It stays above half of that from −2.48 to +0.03 eV, which reaches beyond those 1.5 eV. Within 1.5 eV of the Fermi level it is lowest (0.44) at +0.40 eV."]}, "run_times": {"this_property": ["Our DFT code, r²SCAN single point with density of states (9 atoms, 8×8×8 k-mesh, 15×15×15 k-mesh for the density of states): 35 s on 16 vCPUs (Intel Xeon)."]}}